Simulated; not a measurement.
{"formula": "Ba2TiO4", "space_group": "P2_1/c", "property": "point defect", "of": {"defect": "Nb on Ti's site"}, "method": {"name": "DD-RSH-CAM supercell at one k-point, with the atoms relaxed from where r²SCAN left them after a search in PBEsol, and corrected for its size, with r²SCAN's changes of energy in a larger supercell of 112 atoms", "program": "VASP 6.6.1, with our DFT code for the band gap and the permittivities, and pydefect 0.10.1 for the correction", "known_error": "Seventeen donors' levels were 0.19 eV from measured ones on average, but the six deeper than 0.1 eV were 0.4 off and the worst 1.7; those tests had no larger supercell and no relaxation in the hybrid."}, "notes": ["Charges from +1 to −3 were calculated, in a supercell of 56 atoms whose images lie 9.8 Å apart. There, at one mean-value k-point, away from Γ, VASP relaxed 30 defect structures with PBEsol, and then, with r²SCAN, the best at each charge that the defect held. A relaxation stops, often at its first step in the second functional, once it is predicted to gain under 4 meV more in the first or 8 meV in the second, and that gain is counted. One that runs out of steps may have up to 50 meV left. The size correction (after Kumagai and Oba) uses a static permittivity of 13.0 to 16.5 by axis.", "Where Nb has a partly filled d or f shell, its levels are less sure, since its starting structures and spins come from semilocal functionals, and a hybrid too can misplace such a shell.", "Each charge's spin was chosen at a k-point that splits degenerate levels, and in PBEsol unless another came close there, so a higher one may be the true one. Only the nearest neighbours are listed, so longer bonds may be left out.", "The remaining notes are on the crystal's structure and ground state.", "In a wide-gap oxide of Ti, V, Nb, Ta, Mo or W, the gap in r²SCAN is typically 0 to 15% below the measured edge of absorption, by our tests."], "caution": "Some of these results are doubtful; see the notes after them.", "values": {"host_band_gap_eV": 7.3, "stable_charges": [1, 0, -1, -2], "transition_levels": [{"charges": "+1/0", "above_valence_band_eV": 5.64, "below_conduction_band_eV": 1.66}, {"charges": "0/-1", "above_valence_band_eV": 5.85, "below_conduction_band_eV": 1.45}, {"charges": "-1/-2", "above_valence_band_eV": 6.69, "below_conduction_band_eV": 0.61}], "capture_of_a_carrier": {"charge_before": 0, "captures": "hole", "zero_phonon_line_eV": 5.64, "relaxation_energy_eV": 1.73, "mean_phonon_energy_meV": 60, "huang_rhys_factor": 28.9, "classical_barrier_to_nonradiative_capture_eV": 2.21, "emission_peak_if_radiative_eV": 3.91, "emission_width_at_300_K_eV": 0.84}}, "structure": {"cell": {"a": 6.148, "b": 7.682, "c": 11.873, "beta": 117.45}, "sites": [["Ba", "4e", 0.0251, -0.0011, 0.3007], ["Ba", "4e", 0.3069, 0.1594, 0.0743], ["Ti", "4e", 0.3434, 0.72, 0.0828], ["O", "4e", 0.1424, 0.6755, 0.6375], ["O", "4e", 0.2591, 0.6813, 0.4281], ["O", "4e", 0.2791, 0.0091, 0.5655], ["O", "4e", 0.3336, 0.2397, 0.8116]], "relaxed_in": "r²SCAN", "starting_structure": "a measured one from the Crystallography Open Database"}, "ground_state": {"method": "r²SCAN", "program": "our DFT code", "energy_above_hull_meV_per_atom": 0, "magnetic_order": "none"}, "notes_on_the_results": {"notes": ["VASP then relaxed the perfect cell and five of the defect's structures in DD-RSH-CAM, on the same lattice. The perfect cell's atoms moved by up to 0.12 Å, which gained 0.41 eV, and the defect's structures were given the same moves beforehand. The valence-band top is the perfect cell's highest level, moved by r²SCAN's step from its k-point to the true top. The gap of 7.30 eV is DD-RSH-CAM's by our DFT code on r²SCAN's structure, plus the 0.06 eV by which relaxing widened it at the cell's k-point. DD-RSH-CAM's share of exact exchange falls from 100% at short range to 28% at long range, which is the inverse of the crystal's electronic permittivity, and is half way between at 0.4 Å. Where a band edge is made of d levels whose shell isn't full, DD-RSH-CAM's gap can be far too wide: by 1 to 3 eV in the monoxides from MnO to NiO (Liu et al., 2020, J. Phys.: Condens. Matter 32, 015502). In our tests it is 0.7 eV too wide in TiO₂, whose shell is empty, and in LiCoO₂, whose cobalt has no moment, it is 6.5 eV where HSE06 gives 4.2.", "With r²SCAN, VASP also relaxed the states that are stable or nearly so in a larger supercell, of 112 atoms whose images lie 13.1 Å apart, and corrected them likewise. That changed their energies by −0.03 eV at +1, −0.01 eV at 0, −0.04 eV at −1, −0.07 eV at −2 and −0.14 eV at −3. DD-RSH-CAM wasn't run in that cell, and its energies at those charges are given the same changes.", "As the Fermi level rises through the gap, the defect's charge goes from +1 to 0, then −1, then −2. (+1/0) lies 5.64 eV above the valence-band top and 1.66 eV below the conduction-band bottom. (0/−1) lies 5.85 eV above the valence-band top and 1.45 eV below the conduction-band bottom. (−1/−2) lies 6.69 eV above the valence-band top and 0.61 eV below the conduction-band bottom.", "Counting from the valence-band top, the study from r²SCAN's energies, in HSE06's gap of 5.7 eV, has (+1/0) at 4.60 eV; (0/−1) at 4.72 eV; (−1/−2) at 5.46 eV. That puts (+1/0) 1.13 eV, (0/−1) 1.01 eV and (−1/−2) 0.28 eV below HSE06's conduction-band bottom.", "At a charge of +1, it has 4 O at 1.82 to 1.85 Å, where Ti had 4 O at 1.77 to 1.81 Å. At a charge of 0, with one unpaired electron and 83% of the atoms' spin on one Nb, it has 4 O at 1.87 to 1.94 Å, where Ti had 4 O at 1.77 to 1.81 Å. At a charge of −1, it has 4 O at 1.90 to 2.01 Å, where Ti had 4 O at 1.77 to 1.81 Å, and one O atom has moved 1.1 Å off its site. At a charge of −2, with one unpaired electron and 73% of the atoms' spin on one Nb, it has 4 O at 1.90 to 2.11 Å, where Ti had 4 O at 1.77 to 1.81 Å, and lies 0.3 Å off the site, and one O atom has moved 1.1 Å off its site.", "The defect's own relaxation in DD-RSH-CAM gained 0.03 eV at +1, 0.07 eV at 0, 0.15 eV at −1, 0.18 eV at −2 and 0.22 eV at −3.", "At a charge of 0 the defect can capture a hole from the valence-band top, which frees 5.64 eV. The atoms then move, by 4.7 amu^½ Å in mass-weighted distance, and give 1.73 eV to phonons, so the emission peaks at 3.91 eV. Of that relaxation, 0.41 eV is the correction for the cell's size, mostly for the ions' polarisation beyond it. The motion and its forces are only those within the cell. By the forces that set off that motion, the phonons' mean energy is 60 meV, and so the Huang–Rhys factor is 29. That makes the band 0.76 eV wide at half its height in the cold, and 0.84 eV at 300 K. The two states' parabolas cross 2.2 eV up, which is the classical barrier to capture without light. Any error in DD-RSH-CAM's gap passes into these energies. Stiff modes rule the phonons' mean energy, so the Huang–Rhys factor is a lower bound. This isn't the light of a transition within Nb's own d or f shells, which wasn't calculated. This hybrid's light wasn't checked against measurement.", "The charge 0 is stable by only 0.10 eV, which is within this method's error, so it may not be stable at all. In the study in r²SCAN, the last electron at a charge of −2 is bound hardly more deeply, if at all, than one that traps itself in the perfect crystal, which gains 0.67 eV with its self-interaction avoided. So it may belong or pass to the host, and that charge may not be stable."]}, "run_times": {"this_property": ["Our DFT code, r²SCAN DFPT permittivity and Born charges with their ground state (28 atoms, 24 k-points, further k-points of its own for the field's response): 57 s on 16 vCPUs (AMD EPYC).", "Our DFT code, RPA@r²SCAN dielectric matrix at one q-point with its ground state (28 atoms, 2 k-points, 2,076 empty bands, 150 eV screening cutoff): 1.7 min on 16 vCPUs (AMD EPYC).", "Our DFT code, DD-RSH-CAM single point (28 atoms, 12 k-points): 2.0 min on 16 vCPUs (AMD EPYC).", "Our DFT code, DD-RSH-CAM's screened stand-in single point with band energies (28 atoms, 12 k-points, bands at 7 k-points): 5.8 min on 16 vCPUs (AMD EPYC).", "Our DFT code, r²SCAN single point (28 atoms, 24 k-points): 14 s on 4 vCPUs (AMD EPYC).", "Our DFT code, HSE06 single point with band energies (28 atoms, 12 k-points, bands at 7 k-points): 4.8 min on 16 vCPUs (AMD EPYC).", "Our DFT code, r²SCAN single point with band energies (28 atoms, 40 k-points, bands at 4 k-points): 10 s on 16 vCPUs (AMD EPYC).", "Our DFT code, r²SCAN DFPT Γ-point phonons, permittivity and Born charges with their ground state (28 atoms, 24 k-points, further k-points of its own for the field's response): 1.8 min on 16 vCPUs (AMD EPYC).", "pydefect, finite-size charge corrections, 41 runs: 2 to 3 s each on 4 vCPUs, summing to 87 s.", "Its runs, timed or not, include those on the perfect crystal, and the semilocal search for the defect's structures."]}}